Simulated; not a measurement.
{"formula": "Hf4AuGaN2", "space_group": "P-6m2", "property": "relaxed structure and formation energy", "method": {"name": "r²SCAN", "program": "dft", "known_error": "On compounds other than oxides and halides in our tests, it missed measured formation enthalpies by 0.06 eV per atom and volumes by 1.6% on average. Its competing phases and elements may have used any of our builds. Put on one zero, their energies agreed within 0.13 meV per atom in nine of ten, but about one magnetic run in fifty ended in another state."}, "notes": ["A learned potential took the relaxation's first steps, and DFT finished it. No distortion of lower symmetry was looked for, except any that an order of spins or orbitals brings, so the crystal may be unstable against one.", "The values with spin–orbit coupling rest on a further run, with no atom moved. All the others leave it out.", "The hull is built from a list of measured and predicted phases of these elements, in the same method. Most of those were relaxed by a learned potential and then loosely by DFT, which in a few left the potential's cell as it was.", "In our tests the cohesive energies of 22 transition metals missed by 0.4 eV per atom on average, and a compound carries its elements' errors in proportion.", "The states at the Fermi level are averaged over about 0.1 eV.", "A label such as Hf1 counts that element's sites, in the structure's order.", "The formation energy is relative to hcp Hf, fcc Au, α-Ga and N₂ molecules.", "Our list of phases has no other structure of this formula, so none was compared."], "structure": {"cell": {"a": 3.232, "c": 13.82}, "sites": [["Hf", "2g", 0, 0, 0.3419], ["Hf", "2h", "1/3", "2/3", 0.1614], ["Au", "1a", 0, 0, 0], ["Ga", "1d", "1/3", "2/3", 0.5], ["N", "2i", "2/3", "1/3", 0.2504]], "relaxed_in": "r²SCAN", "before_relaxation": {"source": "a calculated one from the Open Quantum Materials Database", "space_group": "P-6m2", "cell": {"a": 3.234, "c": 13.9}, "sites": [["Hf", "2g", 0, 0, 0.3416], ["Hf", "2h", "1/3", "2/3", 0.162], ["Au", "1a", 0, 0, 0], ["Ga", "1d", "1/3", "2/3", 0.5], ["N", "2i", "2/3", "1/3", 0.2508]]}}, "values": {"formation_energy_eV_per_atom": -1.204, "energy_above_hull_meV_per_atom": 65, "cohesive_energy_eV_per_atom": 6.36, "band_gap_eV": 0.0, "states_at_fermi_level_per_eV_per_atom": 0.31, "unenhanced_sommerfeld_coefficient_mJ_per_K2_per_mol_of_atoms": 0.74, "density_g_per_cm3": 13.4, "volume_Å3_per_atom": 15.63, "magnetic_order": "none", "formation_energy_with_spin_orbit_eV_per_atom": -1.211, "band_gap_with_spin_orbit_eV": 0.0, "states_at_fermi_level_with_spin_orbit_per_eV_per_atom": 0.32, "dimensions_of_bonding": 3, "is_polar": false, "nearest_neighbours_Å": {"Hf–N": 2.24, "Hf–Ga": 2.87, "Hf–Au": 2.91}, "neighbours": {"Hf1": "3 N at 2.25 Å, 3 Ga at 2.87 Å and 9 Hf (3 at 3.12 and 6 at 3.23 Å)", "Hf2": "3 N at 2.24 Å, 3 Au at 2.91 Å and 9 Hf (3 at 3.12 and 6 at 3.23 Å)", "Au": "6 Hf at 2.91 Å and 6 Au at 3.23 Å [anticuboctahedron]", "Ga": "6 Hf at 2.87 Å and 6 Ga at 3.23 Å [anticuboctahedron]", "N": "6 Hf (3 at 2.24 and 3 at 2.25 Å) [NHf₆ octahedron]"}, "lowest_mixture_of_other_formulas": [{"formula": "Hf2AuN", "space_group": "Cmcm", "share_of_atoms": 0.5, "formation_energy_eV_per_atom": -1.276, "structure_is_from": "Alexandria"}, {"formula": "HfGa", "space_group": "I4_1/amd", "share_of_atoms": 0.25, "formation_energy_eV_per_atom": -0.604, "structure_is_by_analogy": true}, {"formula": "HfN", "space_group": "P6_3/mmc", "share_of_atoms": 0.25, "formation_energy_eV_per_atom": -1.918, "structure_is_from": "OQMD"}], "energy_above_that_mixture_meV_per_atom": 65}, "notes_on_the_results": {"notes": ["Through its 3 N, each Hf shares edges with 3 Hf, and corners with 9 Hf (Hf–N–Hf 92 to 179°). That count leaves out Au and Ga.", "The HfGa in the mixture lies 29 meV per atom below a measured form, which is in space group Pbcm (COD 1522450).", "The HfN in the mixture lies 39 meV per atom below a measured form, which is in space group Fm-3m (COD 1539063).", "No lower state came from starting with parallel spins."]}, "run_times": {"relaxation_and_ground_state": ["The learned potential PET-MAD, first guess at the structure, which DFT may not use (8 atoms): 14 s on 4 vCPUs (AMD EPYC).", "r²SCAN single point, 5 runs (8 atoms): from 8 s (363 k-points, light settings) to 22 s (900 k-points) on 4 vCPUs (AMD EPYC), summing to 77 s.", "r²SCAN relaxation (8 atoms, 432 k-points, 5 steps): 21 s on 4 vCPUs (AMD EPYC).", "r²SCAN relaxation (8 atoms, 900 k-points, 4 steps): 9 s on 16 vCPUs (AMD EPYC).", "r²SCAN single point with band energies (8 atoms, 432 k-points, bands at 150 k-points): 29 s on 4 vCPUs (AMD EPYC).", "r²SCAN single point with density of states (8 atoms, 243 k-points, 1,944-point k-mesh for the density of states): 22 s on 4 vCPUs (AMD EPYC).", "r²SCAN+SOC single point with density of states (8 atoms, 243 k-points, 1,944-point k-mesh for the density of states): 26 s on 16 vCPUs (AMD EPYC).", "Together these used 20 vCPU-minutes."]}}